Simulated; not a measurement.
{"formula": "CsYP2O7", "space_group": "P2_1/c", "property": "electric field gradients and quadrupole couplings", "method": {"name": "r²SCAN", "program": "dft", "known_error": "In our tests on 74 crystals, 83 quadrupole couplings of various elements lay typically 10% from the measured ones, and within 25% four times in five, though small ones can be far off."}, "notes": ["The gradients are for atoms at rest. Vzz is the tensor's principal value of largest size. A coupling is the size of eQVzz/h, for the isotope's tabulated quadrupole moment Q (Stone, IAEA, INDC(NDS)-0833, 2021). A site's number counts its element's sites in the structure's order.", "The remaining notes are on the crystal's structure and ground state.", "The gap in r²SCAN is typically 20 to 30% too narrow, by our tests."], "values": {"sites": {"Cs": {"Vzz_1e21_V_per_m2": -6.53, "asymmetry": 0.41, "isotope": "133Cs", "quadrupole_coupling_size_MHz": 0.542, "highest_NQR_line_MHz": 0.114}, "Y": {"Vzz_1e21_V_per_m2": 3.04, "asymmetry": 0.49}, "P1": {"Vzz_1e21_V_per_m2": 5.31, "asymmetry": 0.12}, "P2": {"Vzz_1e21_V_per_m2": 5.68, "asymmetry": 0.06}, "O1": {"Vzz_1e21_V_per_m2": 8.46, "asymmetry": 0.12, "Vzz_axis": "towards a neighbouring P", "isotope": "17O", "quadrupole_coupling_size_MHz": 5.24, "highest_NQR_line_MHz": 1.57}, "O2": {"Vzz_1e21_V_per_m2": 8.45, "asymmetry": 0.17, "Vzz_axis": "towards a neighbouring P", "isotope": "17O", "quadrupole_coupling_size_MHz": 5.23, "highest_NQR_line_MHz": 1.56}, "O3": {"Vzz_1e21_V_per_m2": 8.65, "asymmetry": 0.2, "Vzz_axis": "towards a neighbouring P", "isotope": "17O", "quadrupole_coupling_size_MHz": 5.35, "highest_NQR_line_MHz": 1.59}, "O4": {"Vzz_1e21_V_per_m2": 12.9, "asymmetry": 0.5, "Vzz_axis": "at 26° to its shortest bond (to P)", "isotope": "17O", "quadrupole_coupling_size_MHz": 8.0, "highest_NQR_line_MHz": 2.29}, "O5": {"Vzz_1e21_V_per_m2": 8.67, "asymmetry": 0.14, "Vzz_axis": "towards a neighbouring P", "isotope": "17O", "quadrupole_coupling_size_MHz": 5.36, "highest_NQR_line_MHz": 1.6}, "O6": {"Vzz_1e21_V_per_m2": 8.55, "asymmetry": 0.2, "Vzz_axis": "towards a neighbouring P", "isotope": "17O", "quadrupole_coupling_size_MHz": 5.29, "highest_NQR_line_MHz": 1.58}, "O7": {"Vzz_1e21_V_per_m2": 8.56, "asymmetry": 0.17, "Vzz_axis": "towards a neighbouring P", "isotope": "17O", "quadrupole_coupling_size_MHz": 5.3, "highest_NQR_line_MHz": 1.58}}}, "structure": {"cell": {"a": 7.927, "b": 10.96, "c": 8.811, "beta": 104.36}, "sites": [["Cs", "4e", 0.1976, 0.1877, 0.0544], ["Y", "4e", 0.2364, 0.5989, 0.2532], ["P", "4e", 0.1305, 0.5977, 0.8214], ["P", "4e", 0.4264, 0.6309, 0.6833], ["O", "4e", 0.0042, 0.5042, 0.728], ["O", "4e", 0.084, 0.7262, 0.7587], ["O", "4e", 0.149, 0.5881, 0.9953], ["O", "4e", 0.319, 0.5633, 0.7938], ["O", "4e", 0.3275, 0.6057, 0.5159], ["O", "4e", 0.395, 0.0716, 0.7722], ["O", "4e", 0.4386, 0.7347, 0.2265]], "relaxed_in": "r²SCAN", "starting_structure": "a calculated one from the Materials Project"}, "ground_state": {"method": "r²SCAN", "program": "dft", "energy_above_hull_meV_per_atom": 0, "magnetic_order": "none"}, "notes_on_the_results": {"notes": ["By Löwdin's projections, O3's p orbital along the axis of Vzz holds 1.56 electrons, and the two across it 1.77 each on average; O4's p orbital along the axis of Vzz holds 1.48 electrons, and the two across it 1.80 each on average; O5's p orbital along the axis of Vzz holds 1.56 electrons, and the two across it 1.77 each on average. These counts move charge from anions to cations, so they compare only between sites with like neighbours, and to about 0.03 electron. In our tests such counts followed large changes of a gradient, but not always those of about 10%."]}, "run_times": {"this_property": ["r²SCAN single point with electric field gradients (44 atoms, 60 k-points): 22 s on 16 vCPUs (AMD EPYC).", "r²SCAN single point (44 atoms, 60 k-points): 38 s on 16 vCPUs (AMD EPYC).", "Together these used 16 vCPU-minutes."]}}